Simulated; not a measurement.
{"formula": "InVO4", "space_group": "Cmcm", "property": "core-level shift in X-ray photoemission", "of": {"line": "O 1s", "reference": "IrO₂, in space group 136"}, "method": {"name": "r²SCAN without spin–orbit coupling, with a core electron taken out of one atom in a supercell of 48 atoms, and the valence electrons relaxed (ΔSCF). Our own script subtracts the reference crystal's result", "program": "VASP 6.6.1, with our DFT code and pydefect 0.10.1 for a charged supercell's images", "known_error": "In our tests on 16 lines of oxides with a gap, 11 shifts were 0.4 to 1.5 eV above the measured ones, by 1.1 on average, and the others, which were Ti's and those of the narrow-gap Bi₂O₂Se, were up to 0.8 below them."}, "notes": ["The hole leaves the supercell charged. The screening part includes a correction of +0.62 eV for its periodic images, with the electrons' permittivity of 3.8 to 4.0 that our DFT code gives in r²SCAN.", "Counted from the valence band's top, as the known error's measurements of such crystals are too, a shift tells as much of that top as of the atom's charge. Counted from the Fermi level, as most spectra are, the line would lie higher by up to that top's real distance from the conduction band. The top is r²SCAN's, whose error differs between kinds of state, so a small shift between two crystals with unlike tops may be the functional's.", "The sites of O are numbered as the structure lists them, and a value without a site is the mean over its atoms.", "A positive shift is a higher binding energy than the reference's. The initial-state part is from the level's depth in the ground state, and the screening part is positive where the hole is screened less well than in the reference. Satellites, vibrations and surfaces are left out.", "The level's depth is from the crystal's own cell, and the screening part from two runs of the supercell with the same settings, with the hole and without. There the hole's atom is a species of its own, and the others may have softer PAW files.", "The reference was calculated at its measured structure.", "The remaining notes are on the crystal's structure and ground state.", "In our tests on thirteen oxides of pentavalent V, the gap in r²SCAN was from 13% narrower than the measured one to 30% wider, and more often wider."], "structure": {"cell": {"a": 5.745, "b": 8.523, "c": 6.645}, "sites": [["In", "4a", 0, 0, 0], ["V", "4c", 0, 0.3599, 0.25], ["O", "8f", 0, 0.248, 0.0458], ["O", "8g", 0.2431, 0.9752, 0.25]], "relaxed_in": "r²SCAN", "starting_structure": "a measured one from the Crystallography Open Database"}, "values": {"binding_energy_from_the_valence_band_top_eV": 527.98, "binding_energy_shift_eV": -2.02, "initial_state_part_eV": -3.34, "screening_part_eV": 1.32, "binding_energy_from_the_valence_band_top_by_site_eV": {"O1": 527.93, "O2": 528.03}, "binding_energy_shift_by_site_eV": {"O1": -2.07, "O2": -1.97}, "initial_state_part_by_site_eV": {"O1": -3.35, "O2": -3.32}, "screening_part_by_site_eV": {"O1": 1.29, "O2": 1.36}, "counted_from": "the valence band's top", "reference_counted_from": "the Fermi level"}, "ground_state": {"method": "r²SCAN", "program": "our DFT code", "energy_above_hull_meV_per_atom": 0, "magnetic_order": "none"}, "run_times": {"this_property": ["Our DFT code, r²SCAN DFPT permittivity and Born charges with their ground state (12 atoms, 60 k-points, further k-points of its own for the field's response): 8 s on 16 vCPUs (AMD EPYC).", "pydefect, image-charge correction: 2 s on 4 vCPUs (Intel Xeon).", "Its runs, timed or not, include those on its reference."]}}